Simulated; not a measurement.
{"material": "amorphous Ge₄₀As₁₇Se₄₃", "nominal_atomic_percent": {"As": 17.0, "Ge": 40.0, "Se": 43.0}, "how_its_cells_were_made": "A learned potential (a NEP) cooled 6 melts of about 100 atoms (starting temperature 1200 K) at 0.7 K/ps, under 0.3 GPa, and another, PET-MAD, annealed them. VASP, in r²SCAN+rVV10 without spin, then relaxed each glass's atoms and volume at 0 K. The melts were cooled under a load, which was chosen to bring six trial glasses near their measured densities. So fast a quench leaves more disorder than a real glass has, and the composition may really crystallise or unmix.", "cell": "Number 3 of 6. One cell's values scatter about the glass's.", "atoms_in_the_cell": {"As": 16, "Ge": 39, "Se": 42}, "structure": {"method": "A learned potential's quench, last relaxed in r²SCAN+rVV10 by our DFT code.", "cubic_cell_side_angstrom": 13.761, "positions_angstrom": {"As": [[2.42, 0.35, 13.43], [3.5, 4.18, 4.92], [5.89, 10.23, 12.45], [11.05, 2.18, 1.85], [7.54, 1.38, 1.56], [12.18, 4.3, 2.23], [10.32, 11.96, 11.41], [7.03, 11.72, 3.66], [2.13, 3.17, 1.4], [6.33, 13.63, 0.04], [2.08, 12.72, 6.13], [4.84, 3.46, 12.91], [2.1, 11.99, 12.04], [10.36, 13.6, 4.72], [10.69, 10.72, 4.57], [5.23, 4.53, 3.14]], "Ge": [[7.2, 11.62, 8.99], [5.69, 13.24, 5.06], [8.39, 10.92, 5.57], [2.62, 6.54, 5.01], [0.09, 4.17, 0.46], [13.29, 8.08, 4.5], [7.04, 11.16, 0.68], [0.28, 13.36, 0.64], [2.9, 5.23, 10.03], [4.19, 13.31, 1.19], [12.22, 0.91, 3.56], [4.33, 11.87, 6.69], [2.87, 1.93, 8.43], [13.43, 5.8, 10.96], [10.4, 4.69, 10.35], [5.89, 2.19, 3.24], [10.5, 5.36, 0.82], [11.52, 7.26, 13.37], [12.19, 1.12, 13.7], [0.96, 8.49, 7.86], [4.19, 9.08, 3.24], [5.62, 8.17, 13.72], [3.89, 4.93, 1.01], [10.07, 7.05, 6.84], [9.49, 10.96, 13.62], [3.6, 10.38, 13.25], [11.35, 4.99, 6.0], [11.9, 10.57, 6.69], [11.19, 1.84, 8.8], [0.98, 12.44, 8.3], [8.65, 13.43, 2.95], [7.03, 9.14, 6.59], [6.47, 4.59, 11.3], [5.4, 4.2, 7.64], [10.59, 1.71, 6.35], [4.73, 9.56, 5.76], [7.97, 4.08, 7.99], [2.65, 7.22, 2.54], [7.4, 4.78, 0.8]], "Se": [[1.93, 4.12, 8.16], [10.9, 8.18, 4.4], [4.03, 0.58, 3.38], [3.25, 7.98, 13.38], [0.29, 10.06, 5.67], [7.28, 9.27, 8.96], [2.54, 1.28, 6.17], [5.14, 5.93, 9.64], [13.1, 2.88, 12.36], [8.85, 6.01, 2.34], [0.32, 6.21, 5.77], [1.62, 10.43, 9.34], [5.15, 2.15, 9.03], [6.24, 8.27, 2.31], [8.42, 12.65, 7.24], [8.9, 2.49, 9.56], [10.59, 0.52, 12.02], [8.04, 12.7, 10.93], [1.47, 3.83, 3.6], [0.46, 8.35, 2.39], [12.34, 12.54, 7.95], [8.83, 6.11, 9.01], [3.44, 7.89, 6.99], [7.18, 6.61, 12.76], [2.76, 3.55, 11.71], [11.04, 8.9, 8.14], [1.37, 0.58, 9.72], [7.79, 7.08, 5.79], [6.64, 1.62, 5.49], [4.9, 12.3, 8.97], [10.37, 12.45, 1.56], [0.06, 11.32, 13.17], [11.15, 9.31, 0.76], [11.48, 7.44, 11.01], [1.64, 7.23, 10.26], [9.33, 3.88, 13.15], [9.15, 3.71, 5.8], [12.79, 2.25, 5.45], [0.23, 13.15, 3.01], [0.16, 6.48, 13.4], [3.43, 11.08, 1.88], [12.03, 4.2, 8.28]]}}, "density": {"method": "The volume that VASP's r²SCAN+rVV10 gave after the learned potential's quench.", "known_error": "It was about 4% under the measured density in 32 chalcogenide glasses and films.", "g_per_cm3": 4.68}, "thermal_conductivity": {"method": "Calculated by the harmonic theory of Allen and Feldman, in r²SCAN+rVV10 without spin, by our plane-wave PAW DFT code. That relaxed the cell's atoms again at its volume, to 0.003 eV/Å, and found its force constants by perturbation theory, at 300 eV and Γ. They were interpolated to 4×4×4 wavevectors, with the long-ranged forces of the Born charges. A mode's diffusivity sums its couplings to the others by the heat flux, and we gave that sum's delta function a Gaussian's standard deviation of 0.46 meV, which is four spacings of the lower half of the modes. The modes have Bose–Einstein statistics, and the structure is frozen at every temperature. Anharmonicity, the long free paths of sound waves, any electrons' heat and a film's interfaces are left out.", "known_error": "It usually reads low, and it failed its check on changes. For about 35 chalcogenide glasses and films at room temperature, it gave a median of about 0.75 of the measured value, and 0.6 to 1.15 for eight in ten. Most bulk selenides read about 0.7, as did Ge₂Sb₂Te₅, the best-measured film, while one laboratory's films and two Te-rich glasses mostly read high. It followed the changes among bulk Ge–Ga–Se glasses, but among like tellurides it did worse than assuming none. Other temperatures are unchecked, and many such glasses soften or crystallise below 600 K.", "at_300_k_w_per_m_k": 0.187, "along_x_y_and_z_at_300_k_w_per_m_k": [0.202, 0.199, 0.161], "by_temperature_w_per_m_k": {"100 K": 0.165, "150 K": 0.178, "200 K": 0.183, "250 K": 0.186, "300 K": 0.187, "400 K": 0.189, "500 K": 0.19, "600 K": 0.19}}, "dielectric_response": {"method": "Perturbation theory in r²SCAN+rVV10 by our DFT code, on one shifted k-point, with the ions' part from the harmonic modes at Γ. One soft mode can dominate that part in a cell.", "known_error": "These weren't checked against measurements, and defect levels in a quenched cell's gap can inflate them. In 99 chalcogenide cells the electronic constant was a median 6% above that of a method in VASP, and the static one 9%. In this cell, the program warned that the k-points may be too few for this response.", "electronic_dielectric_constant": 11.1, "static_dielectric_constant": 18.1, "mean_born_charges_e": {"As": -0.31, "Ge": 1.95, "Se": -1.69}}, "run_times": ["r²SCAN+rVV10 relaxation, perturbation theory with a field and Allen–Feldman sums in our DFT code (97 atoms): 907 s on 16 vCPUs (AMD EPYC)."]}